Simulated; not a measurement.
{"reaction": "[Ni(H₂O)₆]²⁺ + NO₂⁻ ⇌ [Ni(NO₂)(H₂O)₄]⁺ + 2 H₂O", "what": "Binding of NO₂⁻, to give Ni(II) with 1 × nitrite, at a net charge of +1", "ligand": {"name": "nitrite", "as_a_neutral_molecule": "HNO₂", "SMILES_without_its_movable_protons,_and_with_its_donors_numbered": "[O-:1][N:3]=[O:2]"}, "about": "An equilibrium in water at 25 °C and infinite dilution, of the sort that decides what wet etches, cleans and polishes dissolve and keep in solution. A complex here has one central atom, and is given in its lowest form found, with whatever number of bound waters that has. Ions and ligands are crossed to fill series, so many of these species would really precipitate, polymerise or react further, or form too slowly to be seen, and none of that is considered.", "series": ["Binding of NO₂⁻, to give M(II) with 1 × nitrite, at a net charge of +1", "Binding of L, with a charge of −1, to give Ni(II) with 1 × L, at a net charge of +1", "Binding of NO₂⁻, to give Ni(II) with n × nitrite, at a net charge of +2 − n"], "method": {"solvent": "There are two models of the water, both inside a continuum. The fuller one gives each solute 12 explicit outer waters, beyond any that are bound to its centre. The other has no outer waters. The continuum has no hydrogen bonds, and hydrates small or highly charged ions too weakly, so without outer waters a reaction that neutralises charge is often too favourable by many powers of ten.", "structures": "The learned potential OrbMol-v2, with a cheap continuum and corrections from DFT, searched the number of bound waters, the donors, the protons' places, the shape and the conformation. The lowest forms were then relaxed in B3LYP-D4 by PySCF, in C-PCM water with SMD's radii, with def2-SVP on H to F, def2-TZVP on heavier atoms (less the main groups' f functions), and diffuse functions on N, chalcogens and halogens. They were ranked by their free energy in ωB97M-V, the main method, less 8 kJ/mol for each bound water, which is our estimate of its gain from outer waters. The lowest was given outer waters, as were any close second and any likely form with one or two more bound waters, which may last only among outer ones. The lowest of those was then taken, by that method and the potential's vibrations, or by DFT's own where those were in doubt. It's used in every method. The model with no outer waters uses the form from which that cluster was begun, which needn't be its own lowest. Except under its clusters, a species is described below as it is with no outer waters.", "outer_waters": "The learned potential searched about 250 arrangements of the outer waters on that form, and B3LYP-D4 relaxed the whole of the likeliest cluster in which the solute keeps its protons and ligands. Its vibrations are from one-sided differences of DFT's forces, less the potential's estimate of their anharmonic error. A solute X has the chemical potential of X(H₂O)₁₂, less that of (H₂O)₁₂ at a twelfth of the liquid's concentration. One minimum so stands for the liquid's many arrangements. Bound waters may come off as it relaxes, which leaves more than 12 outer ones, and those further ones are subtracted at water's own chemical potential. The solute's conformation isn't searched again among the waters, so it may keep an inner hydrogen bond that they would really open. A free ligand, or an ion with only water's ligands, usually has the mean of two or three independent searches. Any CCSD(T) value with outer waters is ωB97M-V's, plus what CCSD(T) changes in the reaction without them, in which each proton is for this counted as H₃O⁺ less H₂O. There is none if a species has another form among the waters.", "free_energies": "All methods share the terms for nuclear motion: a rigid rotor with B3LYP-D4's unscaled harmonic vibrations, from differences of its forces, with Grimme's free-rotor entropy for modes under about 100 cm⁻¹. Small imaginary wavenumbers, which waters' nearly free turns often give, count as real. The terms include the spin's multiplicity and the symmetry number, which for a complex and its clusters is that of its donors on the nearest ideal polyhedron, halved if it's chiral and its ligand isn't. A linear complex has the whole molecule's, if that is larger. Other forms, conformers and orbital degeneracy aren't counted. Solutes are at 1 mol/L, and water is the pure liquid.", "energies": "Final energies are single points by PySCF, in the def2-TZVPD basis with density fitting, in SMD's continuum of water at 25 °C, with SMD18's radii for Br and I and at least 2 Å for each metal. Elements past Kr have def2's scalar-relativistic core potentials, and there is no other relativity, no spin–orbit coupling and no counterpoise correction. The second continuum is C-PCM, with 1.2 times the van der Waals radii (1.32 Å for H, and at least 2.4 Å for metals) and no surface tensions. The values in a vacuum are on the same structures. There most ions with two or more negative charges don't bind their last electrons, which only the basis holds in. Open shells are unrestricted. Several fillings of the centre's open shell were tried where its levels lie close.", "water": "With outer waters, a water molecule's chemical potential is the step from (H₂O)₁₂ to (H₂O)₁₃, by the means of about 16 searches of each. Without them, it's that of one molecule in the continuum, at 55.34 mol/L.", "properties": "Charges, spins and Wiberg's bond orders are of ωB97M-V's orbitals in SMD, in intrinsic atomic orbitals that are built on the free atoms' Hartree–Fock orbitals. The frontier levels are that calculation's too, where the lowest empty one is often a diffuse state, and the dipole is about the centre of mass.", "tests": "Of 464 species that were searched again with twice the starts, 13 came out over 14 kJ/mol lower with outer waters, which is 2.5 powers of ten in a constant, and 13 as much higher. The largest fall was 25 kJ/mol. Of 925 searches of outer waters on ions that had several, 1 ended over 25 kJ/mol above their middle one, or the lower of two. Such a stray is left out, but wouldn't be noticed in a complex with a ligand, which nearly always has only one. In 189 reactions with no outer waters, ωB97M-V/def2-QZVPPD was 2.9 kJ/mol from the main method on average (4.2% of their free energies' mean size). In 189 reactions with no outer waters, ωB97M-V by Psi4 was 0.9 kJ/mol from the main method on average (1.3% of their free energies' mean size).", "runs": "The runs below include those on rival forms, whose warnings needn't apply to the forms that are used."}, "results": [{"model": "with 12 outer waters", "equation": "[Ni(H₂O)₆]²⁺ + NO₂⁻ ⇌ [Ni(NO₂)(H₂O)₄]⁺ + 2 H₂O", "known_error": "Against 553 binding constants that were measured, or follow from measured constants, ωB97M-V's values with 12 outer waters were 2.5 powers of ten off on average (50% of their mean size), with a mean error of +1.8. The other methods' average misses were: PBE0-D3(BJ) 3.3, r²SCAN-D4 2.9, CCSD(T) 2.5 (on 131). Between like-charged cases that differ only in the ion or the ligand, the 2741 changes were off by 67% of their measured mean size, and 92% of the 1754 of a power of ten or more had the right sign. Within one oxidation state, the 2708 changes were off by 67% of their measured mean size, and 92% of the 1736 of a power of ten or more had the right sign. The check of ωB97M-V, whose marks were 2 powers of ten, 50% and 85%, was missed. For the 172 with a ligand that we class, like this one, as binding by two donors, the mean error was +2.3, with a standard deviation of 1.8. For the 137 with this case's charges, the mean error was +1.3, with a standard deviation of 2.0. For the 43 with this ion, the mean error was +3.4, with a standard deviation of 2.5. For the 2 with this ligand, the mean error was +1.4.", "scatter": "Independent searches of one solute's outer waters scatter by about 6 kJ/mol, which here is a standard deviation of about 1.3 in the value.", "log₁₀ K of binding": {"ωB97M-V": 2.7, "PBE0-D3(BJ)": 3.6, "r²SCAN-D4": 3.5}, "agreement": "The 3 methods agree in sign, and span 0.9, or 33% of ωB97M-V's value. They share the structures and the model of the water, whose errors aren't in that spread."}, {"model": "with no outer waters", "equation": "[Ni(H₂O)₆]²⁺ + NO₂⁻ ⇌ [Ni(NO₂)(H₂O)₄]⁺ + 2 H₂O", "known_error": "Against 553 binding constants that were measured, or follow from measured constants, ωB97M-V's values with no outer waters were 9.3 powers of ten off on average (185% of their mean size), with a mean error of +9.3. The other methods' average misses were: PBE0-D3(BJ) 10.0, r²SCAN-D4 10.1, LC-ωPBE-D3(BJ) 10.4, CCSD(T) 9.1 (on 188). Between like-charged cases that differ only in the ion or the ligand, the 2741 changes were off by 121% of their measured mean size, and 93% of the 1754 of a power of ten or more had the right sign. Within one oxidation state, the 2708 changes were off by 120% of their measured mean size, and 93% of the 1736 of a power of ten or more had the right sign. The check of ωB97M-V, whose marks were 2 powers of ten, 50% and 85%, was missed. For the 172 with a ligand that we class, like this one, as binding by two donors, the mean error was +9.8, with a standard deviation of 4.6. For the 137 with this case's charges, the mean error was +7.7, with a standard deviation of 4.2. For the 43 with this ion, the mean error was +9.3, with a standard deviation of 5.4. For the 2 with this ligand, the mean error was +3.7.", "log₁₀ K of binding": {"ωB97M-V": 4.9, "PBE0-D3(BJ)": 4.8, "r²SCAN-D4": 5.9, "LC-ωPBE-D3(BJ)": 5.1}, "agreement": "The 4 methods agree in sign, and span 1.1, or 22% of ωB97M-V's value. They share the structures and the model of the water, whose errors aren't in that spread.", "in_another_continuum": {"ωB97M-V in C-PCM": 7.5}}], "free_energy's_parts_kJ_per_mol": {"ωB97M-V energy in a vacuum": -787.9, "ωB97M-V SMD solvation": 780.2, "B3LYP-D4 nuclear motion, with spin and symmetry": -20.3, "total with no outer waters": -28.0, "ωB97M-V change to the model with outer waters": 12.8, "total with 12 outer waters": -15.2}, "species": [{"species": "[Ni(H₂O)₆]²⁺", "spin": "triplet", "spins_tried": ["triplet"], "ωB97M-V_⟨S²⟩": 2.003, "coordination_number": 6, "shape": "octahedral", "bonds_to_the_centre": [{"donor": "H₂O", "B3LYP-D4_lengths_Å": [2.083, 2.084, 2.085, 2.086, 2.086, 2.088], "ωB97M-V_bond_orders": [0.17, 0.17, 0.17, 0.17, 0.17, 0.16]}], "ωB97M-V_charges_e": {"Ni": 1.42, "H₂O, on average": 0.1}, "ωB97M-V_spin_on_the_centre": 1.78, "most_positive_proton": {"on": "O", "ωB97M-V_charge_e": 0.436, "B3LYP-D4_bond_length_Å": 0.972}, "ωB97M-V_levels_eV": {"highest filled": -11.33, "lowest empty": 0.349}, "ωB97M-V_dipole_D": 3.65, "ωB97M-V_SMD_solvation_energy_kJ_per_mol": -916.6, "B3LYP-D4_zero_point_energy_kJ_per_mol": 390.5, "B3LYP-D4_symmetric_stretch_of_the_bonds_to_the_centre_cm⁻¹": 361, "symmetry_number": 24, "searched": {"relaxations by the learned potential": 264, "constitutions ranked by DFT": 7, "forms that DFT began to relax": 5}, "its_clusters_with_outer_waters": [{"hydrogen_bonds_given_to_the_outer_waters": 12, "hydrogen_bonds_taken_from_them": 6, "ωB97M-V_charge_on_them_e": 0.51, "B3LYP-D4_bonds_to_the_centre_Å": {"H₂O": [2.1, 2.103, 2.104, 2.112, 2.113, 2.114]}, "ωB97M-V_chemical_potential_less_that_with_no_outer_waters_kJ_per_mol": -19.2}, {"hydrogen_bonds_given_to_the_outer_waters": 12, "hydrogen_bonds_taken_from_them": 5, "ωB97M-V_charge_on_them_e": 0.55, "B3LYP-D4_bonds_to_the_centre_Å": {"H₂O": [2.098, 2.099, 2.101, 2.102, 2.119, 2.124]}, "ωB97M-V_chemical_potential_less_that_with_no_outer_waters_kJ_per_mol": -19.9}, {"hydrogen_bonds_given_to_the_outer_waters": 12, "hydrogen_bonds_taken_from_them": 5, "ωB97M-V_charge_on_them_e": 0.56, "B3LYP-D4_bonds_to_the_centre_Å": {"H₂O": [2.079, 2.094, 2.108, 2.108, 2.121, 2.14]}, "ωB97M-V_chemical_potential_less_that_with_no_outer_waters_kJ_per_mol": -19.3}]}, {"species": "NO₂⁻", "spin": "singlet", "ωB97M-V_most_negative_donor's_charge_e": -0.6, "ωB97M-V_levels_eV": {"highest filled": -8.761, "lowest empty": 1.874}, "ωB97M-V_dipole_D": 0.68, "ωB97M-V_SMD_solvation_energy_kJ_per_mol": -277.5, "B3LYP-D4_zero_point_energy_kJ_per_mol": 20.8, "symmetry_number": 2, "searched": {"relaxations by the learned potential": 132, "constitutions ranked by DFT": 1, "forms that DFT began to relax": 2}, "its_clusters_with_outer_waters": [{"hydrogen_bonds_given_to_the_outer_waters": 0, "hydrogen_bonds_taken_from_them": 5, "ωB97M-V_charge_on_them_e": -0.32, "ωB97M-V_chemical_potential_less_that_with_no_outer_waters_kJ_per_mol": 7.4}, {"hydrogen_bonds_given_to_the_outer_waters": 0, "hydrogen_bonds_taken_from_them": 5, "ωB97M-V_charge_on_them_e": -0.29, "ωB97M-V_chemical_potential_less_that_with_no_outer_waters_kJ_per_mol": 0.9}, {"hydrogen_bonds_given_to_the_outer_waters": 0, "hydrogen_bonds_taken_from_them": 5, "ωB97M-V_charge_on_them_e": -0.32, "ωB97M-V_chemical_potential_less_that_with_no_outer_waters_kJ_per_mol": 3.1}]}, {"species": "[Ni(NO₂)(H₂O)₄]⁺", "spin": "triplet", "spins_tried": ["triplet"], "ωB97M-V_⟨S²⟩": 2.003, "coordination_number": 6, "shape": "distorted octahedral", "opposite_each_other": ["H₂O and H₂O", "H₂O and O of NO₂", "H₂O and O of NO₂"], "bonds_to_the_centre": [{"donor": "O of NO₂", "B3LYP-D4_lengths_Å": [2.132, 2.136], "ωB97M-V_bond_orders": [0.19, 0.19]}, {"donor": "H₂O", "B3LYP-D4_lengths_Å": [2.065, 2.067, 2.081, 2.081], "ωB97M-V_bond_orders": [0.16, 0.16, 0.16, 0.17]}], "ωB97M-V_charges_e": {"Ni": 1.35, "NO₂": -0.74, "H₂O, on average": 0.1}, "ωB97M-V_spin_on_the_centre": 1.77, "most_positive_proton": {"on": "O", "ωB97M-V_charge_e": 0.439, "B3LYP-D4_bond_length_Å": 0.972}, "ωB97M-V_levels_eV": {"highest filled": -10.102, "lowest empty": 0.53}, "ωB97M-V_dipole_D": 11.4, "ωB97M-V_SMD_solvation_energy_kJ_per_mol": -352.3, "B3LYP-D4_zero_point_energy_kJ_per_mol": 288.1, "symmetry_number": 2, "searched": {"relaxations by the learned potential": 176, "constitutions ranked by DFT": 23, "forms that DFT began to relax": 9}, "other_forms": [{"form": "[Ni(NO₂)(H₂O)₅]⁺", "spin": "triplet", "shape": "octahedral", "donors": {"N of NO₂": 1, "H₂O": 5}, "free_energy_above_it_with_no_outer_waters_kJ_per_mol": {"ωB97M-V": 3.6, "PBE0-D3(BJ)": -3.8, "r²SCAN-D4": -8.0, "LC-ωPBE-D3(BJ)": 0.1}}], "B3LYP-D4_harmonic_wavenumbers_cm⁻¹": "40i 64 79 87 110 121 132 144 147 150 161 162 239 256 316 339 356 369 372 462 476 483 502 612 618 624 637 894 1264 1383 1575 1580 1582 1584 3742 3744 3745 3746 3814 3816 3817 3822", "B3LYP-D4_atoms_Å": "Ni 0.000 0.000 0.000; O -0.444 -1.981 0.666; N -1.669 -1.755 0.830; O -1.980 -0.572 0.544; O -0.194 1.994 -0.512; O -0.303 -0.562 -1.981; O 0.449 0.586 1.945; O 2.032 -0.068 -0.365; H -0.961 -0.009 -2.436; H 2.286 0.108 -1.286; H 0.048 1.437 2.191; H 0.416 2.282 -1.211; H -0.613 -1.476 -2.096; H 2.560 0.542 0.175; H -1.080 2.238 -0.829; H 0.171 -0.039 2.635", "forms_compared_with_outer_waters": {"about": "Each is from its own search, and as DFT left it. Their free energies are by ωB97M-V and the learned potential's vibrations, and are unsure by about 10 kJ/mol. ", "forms": [{"form": "[Ni(NO₂)(H₂O)₄]⁺", "spin": "triplet", "shape": "octahedral", "donors": {"O of NO₂": 2, "H₂O": 4}, "free_energy_kJ_per_mol": 0}, {"form": "[Ni(NO₂)(H₂O)₅]⁺", "spin": "triplet", "shape": "octahedral", "donors": {"N of NO₂": 1, "H₂O": 5}, "free_energy_kJ_per_mol": 12}]}, "its_clusters_with_outer_waters": [{"hydrogen_bonds_given_to_the_outer_waters": 8, "hydrogen_bonds_taken_from_them": 5, "ωB97M-V_charge_on_them_e": 0.38, "B3LYP-D4_bonds_to_the_centre_Å": {"O of NO₂": [2.151, 2.184], "H₂O": [2.047, 2.074, 2.076, 2.084]}, "ωB97M-V_chemical_potential_less_that_with_no_outer_waters_kJ_per_mol": -20.9}], "the_first_cluster's_B3LYP-D4_atoms_Å": "Ni 0.000 0.000 0.000; O -0.519 -1.837 1.062; N -1.755 -1.623 1.024; O -2.030 -0.530 0.472; O -0.184 1.838 -0.882; O -0.143 -1.038 -1.790; O 0.205 0.972 1.823; O 2.076 -0.038 -0.168; H -0.882 -0.700 -2.372; H 2.345 -0.041 -1.116; H -0.634 1.433 2.098; H -0.055 1.875 -1.861; H -0.238 -2.029 -1.742; H 2.443 0.790 0.238; H -1.056 2.269 -0.698; H 0.462 0.343 2.551; O -2.100 2.234 2.365; H -2.358 2.538 1.461; H -2.006 3.043 2.890; O 2.697 -1.997 1.717; H 2.576 -1.356 0.981; H 3.650 -2.002 1.895; O -2.622 2.845 -0.264; H -3.187 2.155 -0.700; H -2.932 3.704 -0.589; O -6.477 0.237 -1.670; H -6.698 -0.050 -2.571; H -7.014 1.033 -1.531; O 2.632 2.167 1.290; H 1.716 1.980 1.600; H 2.572 3.008 0.812; O -0.283 -3.720 -1.809; H -1.170 -4.037 -2.039; H -0.103 -4.091 -0.910; O -3.785 0.682 -1.357; H -4.754 0.519 -1.456; H -3.462 0.069 -0.670; O 0.294 -4.488 0.774; H -0.322 -5.124 1.169; H 0.000 -3.611 1.101; O 2.123 -0.110 -2.935; H 1.318 -0.629 -2.687; H 2.652 -0.683 -3.510; O 0.252 1.835 -3.576; H 1.040 1.245 -3.559; H 0.539 2.660 -3.996; O -1.980 0.081 -3.366; H -1.403 0.850 -3.545; H -2.662 0.387 -2.722; O 1.110 -0.812 3.618; H 1.743 -1.271 3.010; H 1.664 -0.401 4.298"}], "run_times": ["a search by a learned potential (OrbMol-v2, with a cheap continuum), with single points by B3LYP-D4 in C-PCM water in PySCF, 3 runs (3 to 19 atoms): 18 to 114 s each on 8 vCPUs (AMD EPYC, Intel Xeon).", "relaxation of the likeliest forms by B3LYP-D4 in C-PCM water, in PySCF, 2 runs (19 atoms): 481 to 681 s each on 8 vCPUs (AMD EPYC).", "a search by a learned potential (OrbMol-v2, with a cheap continuum), with single points and forces by B3LYP-D4 in C-PCM water in PySCF, 2 runs (19 atoms): 189 to 595 s each on 8 vCPUs (AMD EPYC).", "relaxation of the likeliest forms by B3LYP-D4 in C-PCM water, in PySCF, 2 runs (3 atoms): 17 to 52 s each on 4 vCPUs (AMD EPYC, Intel Xeon).", "vibrations by B3LYP-D4 in C-PCM water, in PySCF, 2 runs (3 atoms): 5 to 14 s each on 4 vCPUs (AMD EPYC, Intel Xeon).", "def2-TZVPD single points in PySCF, in four functionals in SMD water, and in ωB97M-V also in C-PCM and a vacuum, 10 runs (3 to 19 atoms): 11 to 758 s each on 4 vCPUs (AMD EPYC, Intel Xeon).", "vibrations by B3LYP-D4 in C-PCM water, in PySCF, 3 runs (16 to 19 atoms): 258 to 491 s each on 16 vCPUs (AMD EPYC).", "a search of outer waters by a learned potential (OrbMol-v2, with a cheap continuum), 8 runs (39 to 55 atoms): 355 to 1,250 s each on 32 vCPUs (AMD EPYC, Intel Xeon).", "relaxation with outer waters by B3LYP-D4 in C-PCM water, in PySCF, 8 runs (39 to 55 atoms): 247 to 1,260 s each on 16 vCPUs (AMD EPYC, Intel Xeon).", "vibrations with outer waters by B3LYP-D4 in C-PCM water, in PySCF, 15 runs (39 to 55 atoms): 815 to 2,215 s each on 32 vCPUs (AMD EPYC, Intel Xeon).", "def2-TZVPD single points in PySCF, in three functionals in SMD water, 4 runs (52 to 55 atoms): 1,294 to 1,486 s each on 16 vCPUs (AMD EPYC, Intel Xeon).", "def2-TZVPD single points in PySCF, in three functionals in SMD water, 3 runs (39 atoms): 822 to 1,044 s each on 8 vCPUs (AMD EPYC, Intel Xeon).", "def2-TZVPD single points in PySCF, in three functionals in SMD water (55 atoms): 1,005 s on 32 vCPUs (AMD EPYC)."]}